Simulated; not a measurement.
{"formula": "SrCaAsBr", "space_group": "R3m", "property": "effective masses", "method": {"name": "r²SCAN+rVV10 without spin–orbit coupling or phonons, as the bare bands' conductivity masses, averaged over each edge's carriers at 300 K", "program": "The DFT code and BoltzTraP2 26.3.1", "known_error": "In our tests against HSE06 with spin–orbit coupling, r²SCAN's mean masses were 8% off for the electrons of 12 semiconductors and 13% off for the holes of nine, which were mostly too light."}, "notes": ["A carrier's mass is the harmonic mean over directions.", "The distance to the next band is the least at one k-point, among the states within 0.1 eV of the edge.", "Spin–orbit coupling splits a degenerate valence top, and can make the holes' density-of-states mass lighter.", "Coordinates of k are in the reciprocal axes of the conventional cell.", "The remaining notes are on the crystal's structure and ground state.", "The gap in r²SCAN+rVV10 is typically 20 to 30% too narrow, by our tests."], "structure": {"cell": {"a": 4.411, "c": 21.48}, "sites": [["Sr", "3a", 0, 0, 0], ["Ca", "3a", 0, 0, 0.4747], ["As", "3a", 0, 0, 0.7433], ["Br", "3a", 0, 0, 0.2361]], "relaxed_in": "r²SCAN+rVV10", "starting_structure": "a calculated one from the Alexandria database"}, "values": {"electron_mass_mₑ": 0.45, "electron_masses_by_direction_mₑ": {"in the ab plane": 0.45, "along c": 0.46}, "electron_density_of_states_mass_mₑ": 1.1, "effective_density_of_conduction_states_at_300_K_per_cm3": 2.9e+19, "conduction_bottom_at": "zone-boundary point k = (0, 0.5, 1)", "distance_to_the_next_conduction_band_eV": 1.45, "hole_mass_mₑ": 2.1, "hole_masses_by_direction_mₑ": {"in the ab plane": 1.8, "along c": 3.3}, "hole_density_of_states_mass_mₑ": 3.1, "effective_density_of_valence_states_at_300_K_per_cm3": 1.4e+20, "valence_top_at": "Γ", "distance_to_the_next_valence_band_eV": 0.0}, "ground_state": {"method": "r²SCAN+rVV10", "program": "dft", "energy_above_hull_meV_per_atom": 12, "magnetic_order": "none"}, "notes_on_the_results": {"notes": ["Two bands meet at the valence top, to within 5 meV."]}, "run_times": {"this_property": ["r²SCAN+rVV10 single point with band energies, 6 runs (4 atoms, 108 k-points): from 11 s (bands at 58 k-points) to 22 s (bands at 320 k-points) on 4 vCPUs (Intel Xeon), summing to 95 s.", "BoltzTraP2, band interpolation and Boltzmann transport (4 atoms, 3 bands, 702 irreducible k-points): 33 s on 4 vCPUs (AMD EPYC).", "Together these used 8.5 vCPU-minutes."]}}